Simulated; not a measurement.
{"formula": "BaCoP2O7", "space_group": "P-1", "property": "refractive index and optical absorption", "method": {"name": "r²SCAN+U by independent particles, moved to HSE06's gap, without excitons, local fields, phonons or spin–orbit coupling", "program": "dft", "known_error": "We have no test on magnets, and in our tests on 54 other crystals with direct gaps over 1.2 eV, it missed the refractive index measured below the gap by 3% on average."}, "notes": ["In a magnet one shift for all transitions is crude, and those within an ion's own shell, which colour many such crystals, are missing.", "The onsets share the error of HSE06's gap. In our tests on 44 magnetic insulators of 3d metals, HSE06 missed the measured gap, mostly an edge of absorption, by 0.7 eV on average, and was usually too wide.", "The remaining notes are on the crystal's structure and ground state.", "In our tests on oxides, the gap in r²SCAN with a U missed measured ones by 0.5 eV on average, and was about as often too wide as too narrow.", "r²SCAN+U can choose the wrong magnetic order, or give one to a crystal that really has none."], "values": {"refractive_index_at_long_wavelengths": 1.68, "electronic_permittivity": 2.84, "refractive_index_at_589_nm": 1.7, "refractive_index_at_589_nm_by_polarisation": {"at 12° from b": 1.69, "at 24° from c": 1.7, "at 31° from a": 1.71}, "birefringence_at_long_wavelengths": 0.025, "birefringence_at_589_nm": 0.027, "abbe_number": 66, "onset_of_direct_absorption_at_1_per_μm_eV": 5.3, "onset_above_band_gap_eV": 0.33, "onset_of_direct_absorption_at_10_per_μm_eV": 6.49, "direct_absorption_at_589_nm_per_μm": 0, "efficiency_of_an_ideal_solar_cell_0.5_μm_thick_by_direct_absorption_percent": 0.0}, "structure": {"cell": {"a": 5.338, "b": 7.331, "c": 7.596, "alpha": 102.74, "beta": 91.92, "gamma": 94.05}, "sites": [["Ba", "2i", 0.2033, 0.2762, 0.4316], ["Co", "2i", 0.1973, 0.1158, 0.8959], ["P", "2i", 0.2913, 0.6885, 0.9007], ["P", "2i", 0.2998, 0.7683, 0.2869], ["O", "2i", 0.0727, 0.8867, 0.2997], ["O", "2i", 0.105, 0.8439, 0.9105], ["O", "2i", 0.212, 0.5201, 0.7553], ["O", "2i", 0.2729, 0.6263, 0.0911], ["O", "2i", 0.296, 0.6511, 0.4271], ["O", "2i", 0.4394, 0.2278, 0.106], ["O", "2i", 0.4528, 0.1115, 0.7031]], "relaxed_in": "r²SCAN+U (U = 2.3 eV on Co)", "starting_structure": "a measured one from the Crystallography Open Database"}, "ground_state": {"method": "r²SCAN+U", "program": "dft", "energy_above_hull_meV_per_atom": 0, "magnetic_order": "antiferromagnetic"}, "notes_on_the_results": {"notes": ["Every transition is moved up by 1.13 eV, which makes the least direct gap 4.98 eV, as in HSE06. That is also its band gap, to within 0.02 eV.", "The transition across r²SCAN+U's least direct gap is forbidden or nearly so: its Kane energy 2|p|²/m is under 0.01 eV. No transition at that point up to 3.0 eV higher has a mean Kane energy of 1 eV.", "Direct absorption that is under 1 per μm, but can still matter in a thick piece, begins at the least direct gap of 4.98 eV.", "Some polarisation reaches 1 per μm at 5.04 eV, and at 5.92 eV all of them do, a spread of 0.89 eV. The first polarisation lies at 27° from b and the last at 48° from b, 27° apart. In between, the strongest absorption falls back to 0.19 per μm, at 5.26 eV.", "Up to 12 eV, the mean ε₂, smoothed, has a peak of 0.43 at 6.5 eV."]}, "run_times": {"this_property": ["HSE06 single point with band energies (44 atoms, 12 k-points, bands at 2 k-points, spin-polarised): 31 min on 16 vCPUs (AMD EPYC).", "r²SCAN+U single point with independent-particle optics, 2 runs (44 atoms, 80 k-points, spin-polarised): 6.6 min (1 k-point for the optics, 114 empty bands) and 32 min (166 empty bands) on 16 vCPUs (AMD EPYC).", "Together these used 19 vCPU-hours."]}}